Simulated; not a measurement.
{"formula": "WSe2", "space_group": "P6_3/mmc", "property": "the gap in a hybrid made for molecules, with unscreened exchange at long range", "method": {"name": "a long-range corrected hybrid, starting from the crystal as relaxed in r²SCAN+rVV10", "program": "dft", "settings": {"hybrid": "LC-wPBE"}, "run_in": "LC-ωPBE", "as_run": ["The DFT code calculated the crystal as relaxed in r²SCAN+rVV10, with no atom moved, in LC-ωPBE, which has no exact exchange at short range and 100% at long range, on PBE."], "in_general": "CAM-B3LYP (Yanai et al., 2004) and LC-ωPBE (Vydrov and Scuseria, 2006) lack a crystal's screening. Spin–orbit coupling and zero-point motion are left out. Allowing for those, in our tests CAM-B3LYP's gaps were 1 to 3 eV too wide in semiconductors and main-group oxides, and LC-ωPBE's 4 to 5, reaching 5 and 7 with partly filled d shells. CAM-B3LYP was within about 1 eV in alkali halides and alkaline-earth fluorides. The DFT code gives the levels and the moments. Our own scripts find the band edges, taking levels between the k-mesh's points from a like hybrid of shorter range."}, "notes": ["The DFT code calculated the crystal as relaxed in r²SCAN+rVV10, with no atom moved, in LC-ωPBE, which has no exact exchange at short range and 100% at long range, on PBE."], "structure": {"cell": {"a": 3.3, "c": 13.149}, "sites": [["W", "2c", "1/3", "2/3", 0.25], ["Se", "4f", "1/3", "2/3", 0.6233]], "relaxed_in": "r²SCAN+rVV10", "starting_structure": "a measured one from the Crystallography Open Database"}, "values": {"band_gap_by_LC-ωPBE_in_eV": 5.43}, "notes_on_the_results": {"notes": ["Band gap (LC-ωPBE): 5.43 eV, indirect, from Γ to a point near k = (0.18, 0.18, 0). The least direct gap is 5.68 eV, at K. r²SCAN+rVV10's own gap is 1.12 eV, and its least direct gap is 1.61 eV. Here k is in the reciprocal axes of the conventional cell."]}, "run_times": {"this_calculation": ["LC-ωPBE single point (6 atoms, 128 k-points): 15 s on 16 vCPUs (AMD EPYC).", "The DFT code, double-range-separated hybrid single point with band energies (6 atoms, 128 k-points, bands at 3 k-points): 37 s on 16 vCPUs (Intel Xeon).", "Together these used 14 vCPU-minutes."]}}